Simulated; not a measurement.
{"formula": "Sc3Zn2Al", "space_group": "P4/mmm", "property": "Bader charges", "method": {"name": "r²SCAN, with Bader's analysis of the density", "program": "our DFT code", "known_error": "In our tests on over 100 crystals, our DFT code's and VASP's mean charges of an element differed by 0.01 e in the median, and by about 0.3 e at most, in perchlorates, where our DFT code's match a calculation with all the electrons."}, "notes": ["Sites are numbered by element in the order of the structure's list, and are given only where an element's atoms differ by 0.05 e or more.", "A Bader charge is not an oxidation state: in a salt it's usually smaller, and in an alloy it also counts how the atoms share the space.", "Our own script averages the atoms' charges, and gives any maximum of the density on a bond between two like atoms of a non-metal or metalloid to those atoms.", "Electrons between the atoms, as in an electride, count as an atom's unless the density has a maximum there."], "values": {"mean_charges_e": {"Sc": 1.39, "Zn": -1.41, "Al": -1.36}, "charges_of_unlike_sites_e": {"Sc1": 1.44, "Sc2": 1.37}, "mean_basin_volumes_Å3": {"Sc": 12.4, "Zn": 24.3, "Al": 26.6}}, "structure": {"cell": {"a": 3.338, "c": 10.087}, "sites": [["Sc", "1a", 0, 0, 0], ["Sc", "2g", 0, 0, 0.3266], ["Zn", "2h", 0.5, 0.5, 0.1637], ["Al", "1d", 0.5, 0.5, 0.5]], "relaxed_in": "r²SCAN", "starting_structure": "a calculated one from the Alexandria database"}, "ground_state": {"method": "r²SCAN", "program": "our DFT code", "energy_above_hull_meV_per_atom": 0, "magnetic_order": "none"}, "run_times": {"this_property": ["Our DFT code, r²SCAN single point with Bader charges (6 atoms, 768 k-points): 14 s on 4 vCPUs (AMD EPYC)."]}}